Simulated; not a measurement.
{"formula": "SrTiGe2O7", "space_group": "C2", "property": "band gap", "method": {"name": "HSE06, without phonons or spin–orbit coupling, but for the values that name the coupling", "program": "dft"}, "notes": ["HSE06's band edges were sought on its k-mesh, at points where the ground state's bands lie at or near their edges, and where its own levels pointed to a narrower gap. So a place that symmetry doesn't fix is usually taken from those bands, and is only rough.", "Coordinates of k are in the reciprocal axes of the conventional cell."], "values": {"band_gap_eV": 4.82, "gap_type": "indirect, but nearly direct", "valence_top_at": "Γ", "conduction_bottom_at": "near k = (0.46, 0, −0.51)", "least_direct_gap_eV": 4.84, "least_direct_gap_at": "Γ", "band_gap_with_spin_orbit_eV": 4.81}, "structure": {"cell": {"a": 7.033, "b": 8.495, "c": 4.776, "beta": 98.83}, "sites": [["Sr", "2a", 0, 0, 0], ["Ti", "2a", 0, 0.5842, 0], ["Ge", "4c", 0.2214, 0.2637, 0.4328], ["O", "2b", 0, 0.1758, 0.5], ["O", "4c", 0.1222, 0.7705, 0.2539], ["O", "4c", 0.166, 0.4348, 0.2293], ["O", "4c", 0.2027, 0.6168, 0.7837]], "relaxed_in": "r²SCAN", "starting_structure": "a calculated one from the Alexandria database"}, "ground_state": {"method": "r²SCAN", "program": "dft", "energy_above_hull_meV_per_atom": 56, "band_gap_eV": 3.48, "magnetic_order": "none"}, "notes_on_the_results": {"notes": ["The gap with spin–orbit coupling is HSE06's, less the 0.01 eV that the coupling takes from the gap in r²SCAN on this structure."], "on_the_method": {"known_error": "In our tests on 35 oxides of early transition metals to which it gave over 4 eV, HSE06's gap was always wider than the measured one, mostly an edge of absorption, by 1.0 eV on average."}}, "run_times": {"this_property": ["HSE06 single point with band energies (11 atoms, 36 k-points, bands at 7 k-points): 24 s on 16 vCPUs (AMD EPYC).", "r²SCAN+SOC single point with band energies (11 atoms, 75 k-points, with a search for the band edges over many further k-points): 28 s on 16 vCPUs (AMD EPYC).", "Together these used 14 vCPU-minutes.", "Of these, the runs added for a study of the band edges with spin–orbit coupling (methods run: r²SCAN+SOC) used 7.5 vCPU-minutes.", "A calculation may also rest on runs that weren't added for it."]}}